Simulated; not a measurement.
{"formula": "Sr2Ta2O7", "space_group": "C2/m", "property": "Raman spectrum", "method": {"name": "harmonic modes at Γ, from force constants, Born charges and Raman tensors by perturbation theory in r²SCAN, with Placzek's formula for a powder's areas at 532 nm and 300 K, off resonance", "program": "The DFT code, with our own scripts for the modes, their symmetries and their areas", "known_error": "In our tests on 40 insulators, half of 110 measured Raman lines were met within 1.4%, and nine in ten within 7%; the line of largest area was the one that is measured strongest in 8 of 10 crystals (whose spectra we took from memory), and no efficiency was set against a measured one."}, "notes": ["Strongest means of largest area. Widths aren't calculated, and a narrow line may stand taller.", "Only a few kinds of bond are examined in naming a mode's motion, so it may also stretch others.", "The values leave out spin–orbit coupling.", "The remaining notes are on the crystal's structure and ground state.", "In a wide-gap oxide of Ti, V, Nb, Ta, Mo or W, the gap in r²SCAN is typically 0 to 15% below the measured edge of absorption, by our tests."], "caution": "The crystal's structure or ground state is in some doubt; see the notes after the results.", "values": {"lines_allowed_by_symmetry": 15, "strongest_line_cm-1": 855, "strongest_line_percent_of_area": 39, "strongest_line_efficiency_1e-9_per_cm_per_sr": 130, "total_efficiency_1e-9_per_cm_per_sr": 320, "lines": [{"frequency_cm-1": 75, "symmetry": "Bg", "area_percent_of_strongest": 2, "kinetic_energy_and_motion": "Ta 50%, O 45%; turns Ta₂O₇ groups"}, {"frequency_cm-1": 113, "symmetry": "Bg", "area_percent_of_strongest": 4, "kinetic_energy_and_motion": "Sr 90%"}, {"frequency_cm-1": 127, "symmetry": "Ag", "area_percent_of_strongest": 7, "kinetic_energy_and_motion": "Ta 43%, Sr 41%, O 15%"}, {"frequency_cm-1": 162, "symmetry": "Bg", "area_percent_of_strongest": "<1", "kinetic_energy_and_motion": "Sr 54%, O 34%"}, {"frequency_cm-1": 170, "symmetry": "Ag", "area_percent_of_strongest": 12, "kinetic_energy_and_motion": "Ta 51%, Sr 40%"}, {"frequency_cm-1": 210, "symmetry": "Ag", "area_percent_of_strongest": 18, "kinetic_energy_and_motion": "Ta 76%, Sr 16%; stretches Ta–O symmetrically"}, {"frequency_cm-1": 227, "symmetry": "Bg", "area_percent_of_strongest": "<1", "kinetic_energy_and_motion": "Sr 49%, O 26%, Ta 25%"}, {"frequency_cm-1": 281, "symmetry": "Bg", "area_percent_of_strongest": 36, "kinetic_energy_and_motion": "O 99%; bends Ta₂O₇ groups"}, {"frequency_cm-1": 286, "symmetry": "Ag", "area_percent_of_strongest": 1, "kinetic_energy_and_motion": "O 89%; bends Ta₂O₇ groups"}, {"frequency_cm-1": 338, "symmetry": "Ag", "area_percent_of_strongest": 32, "kinetic_energy_and_motion": "O 93%; bends Ta₂O₇ groups"}, {"frequency_cm-1": 365, "symmetry": "Bg", "area_percent_of_strongest": 22, "kinetic_energy_and_motion": "O 97%; bends Ta₂O₇ groups"}, {"frequency_cm-1": 447, "symmetry": "Ag", "area_percent_of_strongest": 1, "kinetic_energy_and_motion": "O 95%; bends Ta₂O₇ groups"}, {"frequency_cm-1": 671, "symmetry": "Ag", "area_percent_of_strongest": 6, "kinetic_energy_and_motion": "O 92%; stretches Ta–O antisymmetrically"}, {"frequency_cm-1": 740, "symmetry": "Bg", "area_percent_of_strongest": 14, "kinetic_energy_and_motion": "O 89%; stretches Ta–O antisymmetrically"}, {"frequency_cm-1": 855, "symmetry": "Ag", "area_percent_of_strongest": 100, "kinetic_energy_and_motion": "O 98%; stretches Ta–O"}], "optical_modes_by_where_symmetry_allows_them": {"Raman": "8Ag + 7Bg", "infrared": "6Au + 9Bu"}, "mean_electronic_permittivity": 3.09}, "structure": {"cell": {"a": 6.824, "b": 10.348, "c": 5.676, "beta": 101.97}, "sites": [["Sr", "4g", 0, 0.3138, 0], ["Ta", "4i", 0.2509, 0, 0.3928], ["O", "2c", 0, 0, 0.5], ["O", "4i", 0.4347, 0, 0.6979], ["O", "8j", 0.2231, 0.1491, 0.213]], "relaxed_in": "r²SCAN", "starting_structure": "a calculated one from the Alexandria database"}, "ground_state": {"method": "r²SCAN", "program": "dft", "energy_above_hull_meV_per_atom": 109, "magnetic_order": "none"}, "notes_on_the_results": {"notes": ["In the vibration at 855 cm⁻¹, with the largest move of an atom taken as 0.1 Å, the first-order changes of length include 0.00 to +0.10 Å for Ta–O (1.84 to 1.93 Å long, and changing most at 1.84) and −0.08 to −0.03 Å for Sr–O (2.43 to 2.56 Å long, and changing most at 2.43).", "For the three strongest lines, the sites with at least 15% of the kinetic energy are: O3 (91%) in the Ag line at 855 cm⁻¹; O2 (77%) and O3 (22%) in the Bg line at 281 cm⁻¹; O3 (80%) in the Ag line at 338 cm⁻¹. An element's sites are numbered in the structure's order.", "A separate calculation of its harmonic spectrum, by frozen waves, found no imaginary mode at its own wavevectors.", "The remaining notes are on the crystal's structure and ground state.", "The crystal lies 109 meV per atom above another structure of this formula, one from the Materials Project in space group Cmc2_1."]}, "run_times": {"this_property": ["r²SCAN DFPT Γ-point phonons, permittivity and Born charges with their ground state (11 atoms, 48 k-points, further k-points of its own for the field's response): 22 s on 16 vCPUs (AMD EPYC).", "r²SCAN DFPT Raman tensors and χ⁽²⁾ with their ground state (11 atoms, 3×3×3 k-mesh, 4×4×4 k-mesh for the density and further k-points of its own for the field's response): 76 s on 16 vCPUs (Intel Xeon).", "Together these used 26 vCPU-minutes."]}}